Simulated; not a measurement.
{"formula": "K2ZnP4O12", "space_group": "Cc", "property": "effective masses", "method": {"name": "r²SCAN without spin–orbit coupling or phonons, as the bare bands' conductivity masses, averaged over each edge's carriers at 300 K", "program": "The DFT code and BoltzTraP2 26.3.1", "known_error": "We have no test on bands as narrow as its holes', whose masses depend strongly on the functional, and whose real carriers often hop as small polarons, while in our tests the electrons' masses of 12 semiconductors were 8% off HSE06's."}, "notes": ["A carrier's mass is the harmonic mean over directions.", "The distance to the next band is the least at one k-point, among the states within 0.1 eV of the edge.", "The remaining notes are on the crystal's structure and ground state.", "The gap in r²SCAN is typically 20 to 30% too narrow, by our tests."], "values": {"electron_mass_mₑ": 0.53, "electron_masses_by_direction_mₑ": {"along b": 0.52, "at 16° from [10−1]": 0.53, "at 5° from [101]": 0.55}, "electron_density_of_states_mass_mₑ": 0.53, "effective_density_of_conduction_states_at_300_K_per_cm3": 9.6e+18, "conduction_bottom_at": "Γ", "distance_to_the_next_conduction_band_eV": 1.82, "hole_mass_mₑ": 5.9, "hole_masses_by_direction_mₑ": {"at 18° from a": 4.1, "along b": 5.7, "at 18° from the normal to the ab plane": 12}, "hole_density_of_states_mass_mₑ": 6.6, "effective_density_of_valence_states_at_300_K_per_cm3": 4.3e+20, "valence_top_at": "Γ", "distance_to_the_next_valence_band_eV": 0.0}, "structure": {"cell": {"a": 11.106, "b": 12.519, "c": 7.651, "beta": 102.7}, "sites": [["K", "4a", 0, 0.1261, 0], ["K", "4a", 0.2001, 0.3655, 0.8337], ["Zn", "4a", 0.367, 0.1553, 0.1684], ["P", "4a", 0.0316, 0.1599, 0.494], ["P", "4a", 0.1867, 0.3114, 0.3394], ["P", "4a", 0.2587, 0.0736, 0.7567], ["P", "4a", 0.4795, 0.0765, 0.6011], ["O", "4a", 0.0019, 0.2368, 0.6282], ["O", "4a", 0.0834, 0.2216, 0.3407], ["O", "4a", 0.1016, 0.4115, 0.2581], ["O", "4a", 0.1482, 0.0897, 0.5868], ["O", "4a", 0.2382, 0.142, 0.9075], ["O", "4a", 0.2559, 0.3407, 0.5203], ["O", "4a", 0.2567, 0.2787, 0.2014], ["O", "4a", 0.27, 0.0444, 0.2788], ["O", "4a", 0.3737, 0.1234, 0.6909], ["O", "4a", 0.4379, 0.4161, 0.8983], ["O", "4a", 0.4673, 0.0411, 0.0743], ["O", "4a", 0.4893, 0.1489, 0.4497]], "relaxed_in": "r²SCAN", "starting_structure": "a calculated one from the Materials Project"}, "ground_state": {"method": "r²SCAN", "program": "dft", "energy_above_hull_meV_per_atom": 5, "magnetic_order": "none"}, "run_times": {"this_property": ["r²SCAN single point with band energies, 6 runs (38 atoms, 24 k-points): from 11 s (bands at 1 k-point) to 2.4 min (bands at 320 k-points) on 16 vCPUs (AMD EPYC), summing to 7.7 min.", "BoltzTraP2, band interpolation and Boltzmann transport (38 atoms, 9 bands, 408 irreducible k-points): 7 s on 4 vCPUs (AMD EPYC).", "Together these used 2.1 vCPU-hours."]}}